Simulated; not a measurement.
{"formula": "Ag2SnF8", "space_group": "C2/m", "property": "electric field gradients and quadrupole couplings", "method": {"name": "r²SCAN", "program": "dft", "known_error": "In our tests on 74 crystals, none a known magnet or with a U, 83 quadrupole couplings lay typically 10% from the measured ones, but small ones can be far off, and in four salts with nearly degenerate d orbitals Fe's Mössbauer splittings were mostly 1.6 to 3 times too large."}, "notes": ["The gradients are for atoms at rest. Vzz is the tensor's principal value of largest size. A site's number counts its element's sites in the structure's order.", "Spin–orbit coupling is left out, which can move the gradients at and beside Sn. In our tests it moved some heavy elements' by next to nothing, and Bi's in Bi₂Se₃ by over half.", "The gradients are those of the magnetic state, whose order, uneven filling of the orbitals or slight distortion can give a site a gradient or an asymmetry that the structure's symmetry forbids. Where it makes a site's atoms differ, the largest is given.", "The remaining notes are on the crystal's structure and ground state.", "r²SCAN can choose the wrong magnetic order, or give one to a crystal that really has none."], "caution": "The crystal's structure or ground state is in some doubt; see the notes after the results.", "values": {"sites": {"Ag": {"Vzz_1e21_V_per_m2": 19.6, "asymmetry": 0.33, "Vzz_axis": "towards a neighbouring F"}, "Sn": {"Vzz_1e21_V_per_m2": 4.34, "asymmetry": 0.02}, "F1": {"Vzz_1e21_V_per_m2": 14.9, "asymmetry": 0.29}, "F2": {"Vzz_1e21_V_per_m2": 14.4, "asymmetry": 0.68}, "F3": {"Vzz_1e21_V_per_m2": 13.9, "asymmetry": 0.26}}}, "structure": {"cell": {"a": 9.144, "b": 7.233, "c": 4.759, "beta": 101.72}, "sites": [["Ag", "4i", 0.359, 0, 0.7135], ["Sn", "2a", 0, 0, 0], ["F", "4i", 0.1289, 0, 0.7099], ["F", "4i", 0.4163, 0, 0.2379], ["F", "8j", 0.1312, 0.1904, 0.2151]], "relaxed_in": "r²SCAN", "starting_structure": "a calculated one from the Alexandria database"}, "ground_state": {"method": "r²SCAN", "program": "dft", "energy_above_hull_meV_per_atom": 33, "magnetic_order": "antiferromagnetic"}, "notes_on_the_results": {"notes": ["By Löwdin's projections, Ag's d orbitals hold 9.35 electrons, and dxy + dx²−y² − (dxz + dyz)/2 − dz² is +0.57, with z along the axis of Vzz. These counts move charge from anions to cations, so they compare only between sites with like neighbours, and to about 0.03 electron. A positive imbalance makes Vzz more positive, but uneven p orbitals, which aren't counted, often outweigh it.", "The remaining notes are on the crystal's structure and ground state.", "In rougher runs, whose k-points may differ, another magnetic order has nearly the lowest one's energy, and a gap in r²SCAN that is about 0.3 eV narrower.", "Without a U, the gap in r²SCAN of a compound with moments on an open d shell can be several times too narrow."]}, "run_times": {"this_property": ["r²SCAN single point with electric field gradients (22 atoms, 128 k-points, spin-polarised): 24 s on 16 vCPUs (AMD EPYC).", "r²SCAN single point (22 atoms, 128 k-points, spin-polarised): 26 s on 16 vCPUs (AMD EPYC).", "Together these used 13 vCPU-minutes."]}}